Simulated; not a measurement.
{"formula": "LaNi2Ge2", "space_group": "I4/mmm", "property": "plasma frequency and Fermi velocity", "method": {"name": "r²SCAN", "program": "The DFT code and BoltzTraP2 26.3.1", "known_error": "In our tests on 28 metals, its plasma frequencies missed the measured ones by 13% in the median and were mostly too high, most of all in the magnets Fe and FeSn, at 1.7 and 2.6 times the measured."}, "notes": ["BoltzTraP2 interpolated the bands from 556 irreducible k-points. The sums over the Fermi surface are at 300 K, without spin–orbit coupling. The plasma frequency is Drude's, unscreened. All electrons are taken to have one mean free path λ, which isn't calculated. Correlations that make electrons heavier are left out."], "structure": {"cell": {"a": 4.185, "c": 9.889}, "sites": [["La", "2a", 0, 0, 0], ["Ni", "4d", 0, 0.5, 0.25], ["Ge", "4e", 0, 0, 0.3635]], "relaxed_in": "r²SCAN", "starting_structure": "a calculated one from the Materials Project"}, "values": {"plasma_frequency_eV": 4.57, "rms_fermi_velocity_1e5_m_per_s": 4.18, "resistivity_times_mean_free_path_1e-16_ohm_m2": 11.3, "lowest_plasma_frequency_eV": 4.26, "highest_plasma_frequency_eV": 5.12, "resistivity_times_mean_free_path_along_best_axis_1e-16_ohm_m2": 10.0, "resistivity_times_mean_free_path_along_worst_axis_1e-16_ohm_m2": 12.2}, "ground_state": {"method": "r²SCAN", "program": "dft", "energy_above_hull_meV_per_atom": 0, "magnetic_order": "none"}, "notes_on_the_results": {"notes": ["The plasma frequency is 4.26 eV in the ab plane and 5.12 along c, with a root mean square of 4.57.", "The resistivity times λ is 12.2 × 10⁻¹⁶ Ω m² in the ab plane and 10.0 along c, with a harmonic mean of 11.3."]}, "run_times": {"this_property": ["r²SCAN single point with band energies, 4 runs (5 atoms, 512 k-points): from 7 s (bands at 89 k-points) to 23 s (bands at 320 k-points) on 4 vCPUs, summing to 62 s.", "r²SCAN single point with band energies (5 atoms, 512 k-points, bands at 556 k-points): 12 s on 16 vCPUs (Intel Xeon).", "BoltzTraP2, band interpolation and Boltzmann transport, 3 runs (5 atoms, 4 bands): from 7 s (89 irreducible k-points) to 8 s (556 irreducible k-points) on 4 vCPUs (AMD EPYC), summing to 23 s.", "Together these used 8.9 vCPU-minutes."]}}